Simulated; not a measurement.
{"formula": "Rh2AgSn4", "space_group": "R-3m", "property": "Bader charges", "method": {"name": "r²SCAN, with Bader's analysis of the density", "program": "our DFT code", "known_error": "In our tests on over 100 crystals, our DFT code's and VASP's mean charges of an element differed by 0.01 e in the median, and by about 0.3 e at most, in perchlorates, where our DFT code's match a calculation with all the electrons."}, "notes": ["A Bader charge is not an oxidation state: in a salt it's usually smaller, and in an alloy it also counts how the atoms share the space.", "Our own script averages the atoms' charges, and gives any maximum of the density on a bond between two like atoms of a non-metal or metalloid to those atoms.", "Electrons between the atoms, as in an electride, count as an atom's unless the density has a maximum there.", "The values leave out spin–orbit coupling."], "values": {"mean_charges_e": {"Rh": -0.93, "Ag": -0.2, "Sn": 0.51}, "mean_basin_volumes_Å3": {"Rh": 20.3, "Ag": 21.2, "Sn": 21.6}}, "structure": {"cell": {"a": 4.28, "c": 28.076}, "sites": [["Rh", "6c", 0, 0, 0.0989], ["Ag", "3a", 0, 0, 0], ["Sn", "6c", 0, 0, 0.1984], ["Sn", "6c", 0, 0, 0.3905]], "relaxed_in": "r²SCAN", "starting_structure": "a calculated one from the Alexandria database"}, "ground_state": {"method": "r²SCAN", "program": "our DFT code", "energy_above_hull_meV_per_atom": 59, "magnetic_order": "none"}, "run_times": {"this_property": ["Our DFT code, r²SCAN single point with Bader charges (7 atoms, 722 k-points): 25 s on 4 vCPUs (AMD EPYC)."]}}